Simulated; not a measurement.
{"formula": "MgZrPt2Bi2", "space_group": "I-42d", "property": "phonon spectrum", "method": {"name": "harmonic phonons by finite displacements in r²SCAN", "program": "The DFT code for the forces and phonopy 4.13 for the interpolation, with our own scripts for the force constants and sums", "known_error": "In our tests on crystals that r²SCAN makes metals without moments, the entropy at 298 K was typically 2% from the measured one and at worst 13% too low (13 crystals), the highest optical frequency at Γ, without any longitudinal shift, typically 4% and at worst 14% (14), and the zone's boundary wasn't tested."}, "notes": ["The force constants are from frozen waves at 4 distinct wavevectors, on a superlattice that is at least 12 Å across.", "The electrons are smeared by 0.15 eV, which weakens any anomaly that comes from the Fermi surface.", "The sums over the modes are given whether or not the crystal survives to each temperature, and leave out anharmonicity, thermal expansion and the electrons' part.", "The k-points can move a metal's low modes far: in our tests a denser mesh raised one by half in one metal, and made a large imaginary one real in another.", "An instability that the Fermi surface causes between the calculated wavevectors could be missed, as could a weak one to a uniform strain.", "The Debye temperature is that of a Debye spectrum with the same mean frequency, and can lie far from the usual one, which rests on the sound waves.", "The dispersion's lines are in the reciprocal axes of the conventional cell, and run from Γ up to the wave that doubles the primitive cell. A point with * is interpolated, which is least sure for the lowest branches, and can make a real mode imaginary.", "Wavevectors q are in the reciprocal axes of the conventional cell.", "The vibrations are calculated without spin–orbit coupling, which can shift them with such heavy atoms."], "caution": "Some of these results are doubtful; see the notes after them.", "values": {"has_imaginary_modes": false, "highest_frequency_cm-1": 226, "optical_frequencies_at_gamma_cm-1": [64, 64, 75, 75, 82, 84, 89, 89, 91, 103, 109, 116, 116, 116, 118, 118, 128, 135, 135, 138, 139, 176, 184, 184, 185, 194, 194, 199, 199, 209, 209, 209, 221], "frequencies_at_zone_boundary_cm-1": {"q = (0, 0, 1)": [43, 43, 48, 48, 69, 69, 70, 70, 81, 81, 91, 91, 115, 115, 116, 116, 121, 121, 127, 127, 129, 129, 129, 129, 188, 188, 189, 189, 191, 191, 197, 197, 211, 211, 217, 217], "q = (1/2, 0, 1/2)": [48, 51, 55, 55, 68, 70, 72, 81, 82, 93, 95, 95, 104, 106, 115, 116, 123, 125, 126, 130, 132, 135, 137, 144, 178, 181, 188, 188, 191, 194, 198, 200, 203, 210, 219, 221], "q = (1/2, 1/2, 0)": [55, 55, 58, 58, 63, 63, 68, 68, 92, 92, 105, 105, 113, 113, 122, 122, 126, 126, 129, 129, 135, 135, 138, 138, 178, 178, 182, 182, 184, 184, 203, 203, 211, 211, 226, 226]}, "dispersion_cm-1": {"(ζ, 0, 0)": {"ζ = 0": [0, 0, 0, 64, 64, 75, 75, 82, 84, 89, 89, 91, 103, 109, 115, 115, 116, 118, 118, 128, 135, 135, 138, 139, 176, 183, 183, 185, 194, 194, 199, 199, 209, 209, 209, 221], "ζ = 1/2*": [45, 46, 60, 60, 65, 66, 73, 83, 83, 90, 94, 96, 103, 113, 113, 117, 122, 123, 128, 129, 133, 135, 137, 144, 178, 179, 187, 190, 190, 195, 196, 202, 202, 210, 218, 222], "ζ = 1": [43, 43, 48, 48, 69, 69, 70, 70, 81, 81, 91, 91, 115, 115, 116, 116, 121, 121, 127, 127, 129, 129, 129, 129, 188, 188, 189, 189, 191, 191, 197, 197, 211, 211, 217, 217]}, "(ζ, ζ, 0)": {"ζ = 0": [0, 0, 0, 64, 64, 75, 75, 82, 84, 89, 89, 91, 103, 109, 115, 115, 116, 118, 118, 128, 135, 135, 138, 139, 176, 183, 183, 185, 194, 194, 199, 199, 209, 209, 209, 221], "ζ = 1/4*": [35, 35, 61, 64, 65, 70, 72, 78, 79, 93, 98, 98, 104, 107, 111, 120, 120, 122, 128, 130, 135, 135, 139, 141, 179, 180, 184, 187, 189, 191, 200, 200, 204, 211, 219, 223], "ζ = 1/2": [55, 55, 58, 58, 63, 63, 68, 68, 92, 92, 105, 105, 113, 113, 122, 122, 126, 126, 129, 129, 135, 135, 138, 138, 178, 178, 182, 182, 184, 184, 203, 203, 211, 211, 226, 226]}, "(0, 0, ζ)": {"ζ = 0": [0, 0, 0, 64, 64, 75, 75, 82, 84, 89, 89, 91, 103, 109, 115, 115, 116, 118, 118, 128, 135, 135, 138, 139, 176, 183, 183, 185, 194, 194, 199, 199, 209, 209, 209, 221], "ζ = 1/2*": [25, 25, 47, 59, 59, 73, 73, 75, 76, 90, 90, 94, 109, 112, 115, 115, 118, 123, 123, 127, 129, 133, 133, 134, 180, 186, 186, 188, 193, 193, 198, 198, 210, 210, 212, 220], "ζ = 1": [43, 43, 48, 48, 69, 69, 70, 70, 81, 81, 91, 91, 115, 115, 116, 116, 121, 121, 127, 127, 129, 129, 129, 129, 188, 188, 189, 189, 191, 191, 197, 197, 211, 211, 217, 217]}}, "density_of_states": {"bin_width_cm-1": 20, "percent_of_modes": [0, 2, 7, 14, 10, 12, 20, 2, 3, 17, 10, 3]}, "mean_frequency_cm-1": 131, "mean_frequency_by_element_cm-1": {"Mg": 198, "Zr": 173, "Pt": 103, "Bi": 104}, "debye_temperature_of_the_mean_frequency_K": 251, "widest_gap_cm-1": 32, "branch_groups": [{"branches": 24, "range_cm-1": [0, 144], "kinetic_energy_percent": {"Pt": 47, "Bi": 47}}, {"branches": 12, "range_cm-1": [176, 226], "kinetic_energy_percent": {"Mg": 47, "Zr": 41}}], "zero_point_energy_meV_per_atom": 24.4, "vibrational_free_energy_meV_per_atom": {"50 K": 23, "100 K": 18, "200 K": -6, "298 K": -42, "600 K": -194, "1000 K": -457}, "vibrational_entropy_J_per_K_mol_atoms": {"50 K": 5.4, "100 K": 15.4, "200 K": 30.0, "298 K": 39.4, "600 K": 56.5, "1000 K": 69.1}, "isochoric_heat_capacity_J_per_K_mol_atoms": {"50 K": 10.0, "100 K": 18.4, "200 K": 22.9, "298 K": 24.0, "600 K": 24.7, "1000 K": 24.9}, "isochoric_specific_heat_at_298_K_J_per_g_K": 0.156, "mean_on_site_force_constant_N_per_m": {"Mg": 58, "Zr": 169, "Pt": 138, "Bi": 152}, "rms_displacement_along_one_axis_at_298_K_Å": {"Mg": 0.103, "Zr": 0.07, "Pt": 0.078, "Bi": 0.076}, "rms_displacement_along_one_axis_at_0_K_Å": {"Mg": 0.061, "Zr": 0.035, "Pt": 0.031, "Bi": 0.03}, "rms_displacement_by_axis_at_298_K_Å": {"Mg": {"c": 0.1, "perpendicular to c": 0.105}, "Zr": {"c": 0.071, "perpendicular to c": 0.07}, "Pt": {"c": 0.079, "perpendicular to c": 0.078}, "Bi": {"c": 0.075, "perpendicular to c": 0.076}}}, "structure": {"cell": {"a": 6.49, "c": 13.005}, "sites": [["Mg", "4a", 0, 0, 0], ["Zr", "4b", 0, 0, 0.5], ["Pt", "8d", 0.2659, 0.25, 0.125], ["Bi", "8c", 0, 0, 0.2433]], "relaxed_in": "r²SCAN", "starting_structure": "a calculated one from the Open Quantum Materials Database"}, "ground_state": {"method": "r²SCAN", "program": "dft", "energy_above_hull_meV_per_atom": 0, "magnetic_order": "none"}, "notes_on_the_results": {"notes": ["The zone's boundary is listed only where a wave doubles the cell. The softest mode there has 48% of its kinetic energy on Bi and 44% on Pt, and moves the atoms mostly perpendicular to c.", "It's calculated as a metal, without LO–TO splitting, so if the real crystal has a gap, the top of each band of modes may be too low.", "The remaining notes are on the crystal's structure and ground state.", "The ground state's bands, in r²SCAN, touch or overlap only slightly, and that functional can close a real gap."]}, "run_times": {"this_property": ["r²SCAN single point (12 atoms, 256 k-points): 40 s on 4 vCPUs (AMD EPYC).", "r²SCAN single point, 45 runs: from 27 s (12 atoms, 256 k-points) to 96 s (24 atoms, 128 k-points) on 16 vCPUs (AMD EPYC), summing to 49 min.", "phonopy, phonon spectrum and thermal properties from given force constants (12 atoms): 2 s on 4 vCPUs (Intel Xeon).", "phonopy, phonon density of states from given force constants (12 atoms): 1 s on 4 vCPUs (Intel Xeon).", "phonopy, phonon dispersion from given force constants (12 atoms): 1 s on 4 vCPUs (Intel Xeon).", "Together these used 13 vCPU-hours."]}}